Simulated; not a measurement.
{"material": "Fddd TiSi₂(001) on P6₂22 NbSi₂(0001)", "family": "joints between two conductors", "design": {"substrate": "NbSi2", "film": "TiSi2", "fit": 1}, "method": "One abrupt interface between two stoichiometric slabs in vacuum, at 0 K, with the film strained to the substrate. Indices are on the axes of each space group's standard setting. Each crystal was relaxed beforehand in r²SCAN+rVV10 in VASP. The learned potential PET-MAD ranked its faces and endings, and with D3 chose the arrangement, and but for magnetic metals and some other magnets set the film's thinning and inner displacements and each slab's far face, which DFT holds as they are. r²SCAN+rVV10 in our DFT code (PAW, 480 eV, dipole correction) relaxed up to 6 Å on each side of the interface, and the same atoms of each slab alone, for up to three pairs of endings. The values are those of the pair with the highest work of separation less the cost of its two cuts, which is the potential's less what the bare slabs gain in DFT.", "check_against_measurements": {"summary": "The works were compared with published values for 30 pairs. The 6 pairs of solid elements, whose values rest on estimated surface energies, were 0.27 J/m² off (root mean square), but the 24 of a metal on a carbide, nitride or boride, mostly measured as liquid drops and then raised by 28% (the median by which the solid metals' calculated surface energies exceed their liquids' measured surface tensions), were 1.3 J/m² too high on average, and their differences hardly beat predicting none (1.15 against 1.26 J/m²). The work functions of 41 faces, nearly all of elements, were 0.31 eV off, and 0.11 eV too low on average. Works between other compounds, and the distance, are unchecked. About a fifth of the library was added after this comparison: most of its magnets, ordered alloys and semimetals, every crystal of over 24 atoms, and those with Pr, Nd or a noble gas.", "properties": {"work of separation": {"bar": "missed, with an error in a change of 1.18 J/m², against a bar of 0.45 and 1.44 for predicting no change", "least_change_taken_as_resolved": "1.45 J/m²"}, "contact potential": {"bar": "missed, with an error in a change of 0.41 eV, against a bar of 0.30 and 0.82 for predicting no change", "least_change_taken_as_resolved": "0.45 eV"}}}, "warnings": ["Nothing tests how far the two crystals would react in time, or whether this interface could be grown. Other faces, endings or oxygen contents can give very different values."], "substrate": {"formula": "NbSi2", "space_group": "P6_222", "lattice_lengths_A": [4.785, 4.785, 6.576], "face": "(0001)", "cells_in_the_ending": 1, "outer_planes_before_relaxing": "NbSi₂, NbSi₂ at 2.2 Å", "on_the_relaxed_bare_face": "each element's outermost atom lies at a depth of 0.0 Å for Si and 0.1 Å for Nb", "bare_work_function_eV": 4.09}, "film": {"formula": "TiSi2", "space_group": "Fddd", "lattice_lengths_A": [4.777, 8.226, 8.508], "face": "(001)", "cells_in_the_ending": 1, "outer_planes_before_relaxing": "TiSi₂, TiSi₂ at 2.1 Å", "on_the_relaxed_bare_face": "each element's outermost atom lies at a depth of 0.0 Å for Ti and 0.0 Å for Si", "note": "The lattice lengths are the unstrained crystal's, and the bare levels the strained film's.", "bare_work_function_eV": 3.63}, "fit": "1 cell of TiSi₂(001) on 1 of NbSi₂(0001), with [110] along [11-20], in 19.8 Å² and 36 atoms; the film is strained by +0.7% and +0.1% in the plane and +0.1% along its normal", "values": {"work_of_separation_J_per_m2": 4.91, "shortest_distance_across_A": 2.55, "contact_potential_eV": -0.47}, "standard_errors": {}, "definitions": {"work_of_separation_J_per_m2": "The energy to part the interface into two relaxed slabs, with the film still strained.", "shortest_distance_across_A": "The shortest distance between an atom of the substrate and one of the film.", "contact_potential_eV": "The film's work function less the substrate's, on the bare faces that join."}, "search": ["the learned potential PET-MAD, with D3's dispersion, relaxed 48 placings, and has a work of separation of 5.01 J/m² for this one", "NbSi₂ ends, before relaxing and in one cell of its face, in NbSi₂, NbSi₂ at 2.2 Å", "TiSi₂ ends, before relaxing and in one cell of its face, in TiSi₂, TiSi₂ at 2.1 Å"], "other_endings": [], "bonding": "shortest distance across 2.55 Å (Si–Si, the film's atom first); contacts within 1.17 times their covalent radii and 0.7 Å of both atoms' shortest: Si–Si 10.1 per nm² at 2.55 Å, Ti–Si 10.1 per nm² at 2.55 Å, Si–Nb 10.1 per nm² at 2.60 Å, Ti–Nb 10.1 per nm² at 3.22 Å", "structure": {"cell_A": [[4.785, 0.0, 0.0], [-2.392, 4.144, 0.0], [0.0, 0.0, 38.4]], "symbols": "Nb Si Si Nb Si Si Nb Si Si Nb Si Si Nb Si Si Nb Si Si Ti Si Si Ti Si Si Ti Si Si Ti Si Si Ti Si Si Ti Si Si", "substrate_atoms": 18, "positions_from_the_learned_potential_A": [[2.39, 0.0, 7.48], [2.45, 2.78, 7.42], [-0.06, 1.37, 7.42], [1.19, 2.07, 9.62], [-1.25, 3.49, 9.6], [3.64, 0.66, 9.6], [-1.2, 2.07, 11.78], [1.25, 3.49, 11.79], [1.15, 0.66, 11.79], [2.39, 0.0, 13.97], [2.39, 2.83, 13.96], [0.0, 1.32, 13.96], [1.2, 2.07, 16.15], [-1.26, 3.49, 16.14], [3.65, 0.66, 16.14], [-1.19, 2.07, 18.31], [1.24, 3.49, 18.33], [1.16, 0.66, 18.32], [0.0, 0.0, 30.98], [2.41, 1.5, 30.96], [-0.01, 2.64, 30.96], [0.0, 4.14, 28.89], [2.37, 2.76, 28.86], [0.03, 1.38, 28.86], [-1.19, 2.07, 26.75], [1.23, 3.48, 26.76], [1.17, 0.66, 26.76], [1.2, 2.07, 24.66], [3.56, 0.67, 24.66], [-1.16, 3.47, 24.66], [-2.39, 4.14, 22.55], [2.44, 1.4, 22.56], [-0.04, 2.75, 22.56], [0.0, 4.14, 20.44], [2.33, 2.73, 20.46], [0.07, 1.41, 20.46]], "relaxed_positions_A": [[2.39, 0.0, 7.48], [2.45, 2.78, 7.42], [-0.06, 1.37, 7.42], [1.19, 2.07, 9.62], [-1.25, 3.49, 9.6], [3.64, 0.66, 9.6], [-1.2, 2.07, 11.78], [1.25, 3.49, 11.79], [1.15, 0.66, 11.79], [2.39, 0.0, 13.98], [2.39, 2.83, 13.98], [0.0, 1.32, 13.98], [1.2, 2.07, 16.19], [-1.25, 3.49, 16.16], [3.65, 0.66, 16.16], [-1.19, 2.07, 18.34], [1.23, 3.5, 18.36], [1.17, 0.65, 18.36], [0.0, 0.0, 31.08], [2.41, 1.5, 31.06], [-0.01, 2.64, 31.06], [0.0, 4.14, 28.99], [2.37, 2.76, 28.96], [0.03, 1.38, 28.96], [-1.19, 2.07, 26.85], [1.22, 3.48, 26.86], [1.17, 0.66, 26.85], [1.2, 2.07, 24.75], [3.57, 0.67, 24.74], [-1.17, 3.47, 24.74], [-2.39, 4.14, 22.62], [2.43, 1.4, 22.63], [-0.03, 2.75, 22.63], [0.0, 4.14, 20.5], [2.33, 2.73, 20.52], [0.06, 1.42, 20.52]], "largest_force_eV_per_A": 0.009}, "run_times": ["structure search with the learned potential PET-MAD and D3 (36 atoms): 107 s on 16 vCPUs (AMD EPYC).", "r²SCAN+rVV10 relaxation of a slab in our DFT code, 3 runs (18 to 36 atoms): 33 to 69 s each on 16 vCPUs (AMD EPYC, Intel Xeon).", "r²SCAN+rVV10 single point of a slab in our DFT code, 3 runs (18 to 36 atoms): 10 to 33 s each on 16 vCPUs (AMD EPYC)."]}